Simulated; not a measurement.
{"formula": "Ba4SnS5", "space_group": "I4", "property": "barrier to an ion's migration", "of": {"ion": "Ba", "charge": 2, "mechanism": "interstitial", "path": "the easiest"}, "method": {"name": "a search for hops in the learned potential PET-MAD, which gave no path to be calculated in r²SCAN+rVV10", "program": "UPET 0.3.1 and ASE 3.30", "known_error": "For insulators' own interstitials we have compared only four barriers with measurements, and plain r²SCAN was 0.2 to 0.4 eV too low for F in three fluorites, and 0.06 for Ag in AgBr."}, "notes": ["The search ran in the learned potential PET-MAD, in a supercell of 80 atoms that repeats every 14.0 Å, with the crystal's lattice held. The interstitial and its saddles were then relaxed again in a cell of 320 atoms (19.8 Å), whose energies are given. The potential has no notion of charge.", "Within one search, any second potential only recalculates the energies, with no atom moved, and its figures aren't given here.", "The values leave out spin–orbit coupling.", "The remaining notes are on the crystal's structure and ground state.", "The gap in r²SCAN+rVV10 is typically 20 to 30% too narrow, by our tests."], "caution": "Some of these results are doubtful; see the notes after them.", "values": {"barrier_eV": null}, "structure": {"cell": {"a": 9.921, "c": 6.36}, "sites": [["Ba", "8c", 0.1002, 0.2979, 0], ["Sn", "2a", 0, 0, 0.4881], ["S", "2a", 0, 0, 0.0888], ["S", "8c", 0.0968, 0.2942, 0.499]], "relaxed_in": "r²SCAN+rVV10", "starting_structure": "a calculated one from the Alexandria database"}, "ground_state": {"method": "r²SCAN+rVV10", "program": "dft", "energy_above_hull_meV_per_atom": 41, "magnetic_order": "none"}, "notes_on_the_results": {"notes": ["No barrier is given, since in the learned potential PET-MAD the extra Ba takes a site of Sn and pushes that atom out, which would then move on in its place.", "In PET-MAD the perfect supercell is slightly unstable: relaxed from small random shifts, its atoms end up to 0.22 Å from their sites, and its energy falls by 0.5 meV per atom, or 0.04 eV in all. The hops are those of the distorted supercell, with one of each kind standing for the rest.", "The interstitial can rest in several forms. The lowest turned up only along one of the paths, and is at (0.47, 0.49, 0.95), with 4 S at 2.91 to 3.38 Å and 1 Sn at 3.12 Å (1 atom of Sn has moved 2.8 Å). Form A, which is 0.04 eV higher, is at (0.35, 0.43, 0.23), with 4 S at 2.86 to 3.04 Å, 1 Sn at 3.17 Å and 3 Ba at 3.33 to 3.46 Å. Form B, which is 0.01 eV lower, is at (0.43, 0.47, 0.86), with 3 S at 2.88 to 2.98 Å and 1 Sn at 3.12 Å (2 atoms of S and Sn have moved up to 1.8 Å). Form C, which is 0.67 eV higher, is at (0.18, 0.08, 0.33), with 4 S at 2.80 to 2.99 Å, 1 Sn at 3.14 Å and 3 Ba at 3.22 to 3.42 Å. Those heights are against the first, which is the lowest in the cell of 80 atoms, but not in a larger one.", "Energies are counted from the interstitial's lowest form. The interstitial's lowest hops are one from form B to form B, of 1.11 Å along ⟨120⟩, with its saddle at 0.43 eV (0.78 in the smaller cell); one from form A to form A, of 2.38 Å in the ab plane, at 0.47 eV; one from form A to form A, in which 2 atoms move together, by 3.12 and 2.90 Å, at 0.75 eV (0.93 in the smaller cell); one from form A to form C, of 2.54 Å, at 0.76 eV (0.97 in the smaller cell); one from form B to form C, of 1.23 Å, at 0.86 eV. Of 40 candidate hops, 18 were followed to a saddle, and 11 of those proved to be several hops in a row. The search dropped 3 of the 40 beforehand, for lying over about 5 eV halfway or for sliding to another resting place.", "As the potential relaxes them, without DFT, the hops that it followed to a saddle cross the crystal in all three directions at 0.75 eV, which fails a check and may be far off. That figure doesn't count as a value. Every barrier, place, length and energy here, but the perfect crystal's, comes from structures that the learned potential relaxed and DFT didn't."]}, "run_times": {"this_property": ["The learned potential PET-MAD, relaxations and nudged elastic bands for an interstitial's hops, then single points of the smaller cell in PET-OMat (81 atoms, at least 18 paths, minima and saddles relaxed again with 321 atoms): 2.0 h on 16 vCPUs (AMD EPYC)."]}}